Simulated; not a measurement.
{"formula": "CrZrSbO6", "space_group": "P4_2nm", "property": "orbital make-up of the electronic states", "method": {"name": "r²SCAN+U (U = 1 eV on Cr), with Löwdin's projections of the states", "program": "our DFT code", "known_error": "In our tests on eleven compounds of Cr to Ni, VASP's U, which acts on other orbitals than our DFT code's, gave the d states 1 to 9 points more of the valence edge, in one made the lowest empty state another band's, and moved the d states' centre up by up to 0.4 eV and the anion's p down by up to 0.6 in the five where those were compared, while another choice of orbitals often changes a share by 10 to 60% of itself."}, "notes": ["Our DFT code projects the states on free atoms' orbitals, made orthogonal by Löwdin's method, and our own script averages over energy, so counts and shares are approximate.", "A shell's centre is the mean energy of the middle 80% of its filled states, over all its element's atoms, and its marks are the means around their 10% and 90% points. Its count includes its share of the bonds, so a formally empty shell has one too.", "What a shell has below the lowest energy that is counted, as in the 2s bands of N, O and F, is left out, so its count can be short.", "Energies are from the valence-band top, and states are counted down to −12 eV, or −17 for Sb 5s. A shell may have gaps between its marks, so its centre is a mean and needn't be a level. Weight in a distant band can pull a mark far out, and the centre too.", "The U lowers the filled states of the shell that it acts on and raises the empty ones, so these figures depend on its size.", "The shares of the highest filled and the lowest empty state are means over any states that are degenerate with them. Those within 0.3 eV can differ, since a flatter band nearby can outweigh that state.", "The rest of the states lies in shells that aren't named, such as most elements' outer s, or in no orbital, as between the atoms. Most metals' empty p shells aren't projected on, so their neighbours' counts and shares take in part of that weight.", "These states are calculated without spin–orbit coupling, which would split Sb 5p.", "The remaining notes are on the crystal's structure and ground state.", "In our tests on oxides, the gap in r²SCAN with a U missed measured ones by 0.5 eV on average, and was about as often too wide as too narrow.", "r²SCAN+U can choose the wrong magnetic order, or give one to a crystal that really has none."], "structure": {"cell": {"a": 4.709, "c": 9.357}, "sites": [["Cr", "2a", 0, 0, 0], ["Zr", "2a", 0, 0, 0.3304], ["Sb", "2a", 0, 0, 0.6658], ["O", "4c", 0.186, 0.186, 0.832], ["O", "4c", 0.1981, 0.1981, 0.5068], ["O", "4c", 0.2007, 0.2007, 0.1618]], "relaxed_in": "r²SCAN+U (U = 1 eV on Cr)", "starting_structure": "a calculated one from the Alexandria database"}, "values": {"filled_shells": {"Cr 3d": {"electrons_per_atom": 4.0, "centre_eV": -2.01, "lower_mark_eV": -4.8, "upper_mark_eV": -0.1}, "Zr 4d": {"electrons_per_atom": 1.7, "centre_eV": -3.89, "lower_mark_eV": -6.2, "upper_mark_eV": -1.8}, "Sb 5s": {"electrons_per_atom": 0.7, "centre_eV": -8.55, "lower_mark_eV": -8.7, "upper_mark_eV": -6.4}, "Sb 5p": {"electrons_per_atom": 1.0, "centre_eV": -5.33, "lower_mark_eV": -6.1, "upper_mark_eV": -3.1}, "O 2p": {"electrons_per_atom": 5.0, "centre_eV": -3.03, "lower_mark_eV": -5.8, "upper_mark_eV": -1.2}}, "shares_within_0.3_eV_of_the_valence_band_top_percent": {"Cr 3d": 53, "O 2p": 42, "Zr 4d": 2, "the rest": 3}, "shares_within_0.3_eV_of_the_conduction_band_bottom_percent": {"Cr 3d": 41, "Zr 4d": 21, "Sb 5s": 14, "O 2p": 14, "Sb 5p": 1, "the rest": 8}, "shares_of_the_highest_filled_state_percent": {"Cr 3d": 51, "O 2p": 44, "Zr 4d": 2, "the rest": 3}, "shares_of_the_lowest_empty_state_percent": {"Zr 4d": 30, "Cr 3d": 29, "Sb 5s": 20, "O 2p": 14, "Sb 5p": 1, "the rest": 6}}, "ground_state": {"method": "r²SCAN+U", "program": "our DFT code", "energy_above_hull_meV_per_atom": 43, "magnetic_order": "antiferromagnetic"}, "run_times": {"this_property": ["Our DFT code, r²SCAN+U single point with density of states (36 atoms, 4×4×4 k-mesh, 9×9×9 k-mesh for the density of states, spin-polarised): 1.8 min on 16 vCPUs (AMD EPYC)."]}}